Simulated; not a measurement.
{"material": "amorphous SiO₂/largely crystalline HfO₂ with an oxide layer of 75% Sc and 25% Ag", "family": "dipole layers between amorphous silica and largely crystalline hafnia", "design": {"dopant": "Sc", "codopant": "Ag", "share": 25}, "added_cations_1e14_per_cm2": {"Ag": 1.81, "Sc": 5.44}, "method": "Learned potentials made this structure. NEP89 quenched the two films, and PET-MAD relaxed them, and then, with every mass set to 25 u, melted the middle of the stack at 5000 K, held it at 3200 K for 4.5 ps, cooled it to 1400 K in 9 ps and then to 100 K, and relaxed it. r²SCAN at 500 eV (PAW, Γ point, dipole correction) then relaxed it for up to 12 steps, towards 0.12 eV/Å. Atoms tagged 0 stayed where the potentials put them, and those tagged 2 moved as one body. The undoped stacks' and crystalline oxides' values were calculated beforehand in the DFT code, with the same PAW files. A threshold shift is the vacuum step of a blank, which is the same stack with a layer of HfO₂, less this stack's.", "check_against_measurements": "This method missed its check: for six elements, differences between mean shifts were 0.32 V off, where 0.25 was allowed and predicting no change gives 0.44. That supports a large change's direction, and not its size. The other quantities are unchecked. No measured shift was compared for Ag. Measured with Sc alone, in other stacks: −0.05 V for a whole film of its oxide, with fixed charge taken out (Adachi et al., ECS Transactions 11(4), 157, 2007).", "limits": "There is no silicon channel, gate metal or fixed charge, and the layer was put at the interface by hand. The potentials have no explicit long-range electrostatics. PET-MAD's energies favour large dipoles more than r²SCAN's do, so it probably exaggerates differences between layers. The slab's free faces can set its gap. The melt's height is fixed by an assumed volume for each oxide, which the added thickness mostly repeats.", "note": "This is one small glass. Its step scatters from glass to glass by 0.6 to 1.2 V, depending on the layer, so only the mean of many is a prediction. A state's shares are as the DFT code divides it among the atoms, and another division would give other shares.", "zero_of_the_shifts": "The blank only adds HfO₂ to HfO₂, which should shift nothing, yet its vacuum step lies 0.26 ± 0.05 V from that of the stack with no layer, for an unknown cause. So the zero of these shifts is unsure by about that much, and those from the blank were mostly more negative than the measured ones.", "threshold_shift_of_all_cells_V": {"mean": -0.388, "standard_error": 0.074, "cells": 125, "mean_from_the_stack_with_no_layer": -0.122}, "r2SCAN": {"vacuum_step_hafnia_less_silica_eV": -2.073, "slab_gap_eV": 3.53, "highest_filled_state_shares": {"O": 0.46, "Si": 0.01, "Hf": 0.02, "Ag": 0.51, "Sc": 0.01}, "lowest_empty_state_shares": {"O": 0.39, "Si": 0.0, "Hf": 0.6, "Ag": 0.0, "Sc": 0.01}, "threshold_shift_V": 0.48, "largest_force_left_eV_per_angstrom": 0.102, "dopants": {"Ag": {"effective_coordination_number": 2.13, "oxygen_bond_angstrom": 2.254, "share_of_its_oxygens_on_Si": 0.25, "share_of_its_oxygens_on_Hf": 0.75}, "Sc": {"effective_coordination_number": 4.97, "oxygen_bond_angstrom": 2.103, "share_of_its_oxygens_on_Si": 0.42, "share_of_its_oxygens_on_Hf": 0.62}}, "Si_O_Si_bridges": 43, "oxygens_on_one_Si": 10, "O_O_bonds": 0}, "structure_from_the_learned_potentials": {"cell_angstrom": [10.5, 10.5, 29.0], "elements": "O O O Si O O Si O O Si Si Si O O Si Si O Si O Si O Si Si Si O O Si O Si O O O Si Si O O Si O O Si O O Si O O O O O O O O O O Si O Si Si O O Si O O O O O O O O Si O O O O O O O Hf Hf Hf Hf Hf Hf O Hf O Hf O O O O Hf O Hf O O O Hf O O Hf O O O O O O Hf Hf O O O O Hf Hf O O O O O O O O O O Hf O O O O O Hf Hf Hf Hf O Hf O Hf O O O O O Hf O O Ag O Sc Sc O Sc Sc O Sc O O Sc O O Ag O", "tags": "100100001000001110111101111100100010100001000010111100110001100001110101211222212111111212221122221122111111212121212111212221212211222212121221111111111111111111", "positions_angstrom": [[1.624, 10.116, 13.065], [1.394, 6.51, 7.671], [8.62, 4.161, 5.414], [1.106, 7.013, 11.198], [8.257, 10.079, 8.953], [5.277, 7.773, 5.885], [3.845, 8.242, 6.453], [9.301, 0.424, 6.852], [5.263, 8.355, 10.35], [4.896, 7.31, 9.164], [1.675, 0.043, 9.039], [8.517, 4.153, 8.542], [9.757, 8.275, 7.585], [2.667, 0.768, 8.002], [8.542, 10.034, 10.645], [6.85, 2.054, 11.302], [5.472, 1.956, 12.185], [6.628, 7.547, 6.739], [4.315, 5.978, 9.874], [9.617, 0.958, 14.927], [3.986, 2.281, 10.135], [8.971, 7.398, 12.463], [4.367, 3.67, 6.456], [5.0, 8.404, 11.96], [9.853, 0.3, 11.17], [10.217, 3.535, 11.695], [8.836, 4.351, 11.524], [2.153, 8.238, 11.118], [2.022, 5.938, 6.288], [6.277, 7.185, 8.306], [8.508, 8.494, 11.269], [3.202, 4.806, 6.322], [3.911, 0.792, 6.992], [8.727, 9.536, 7.503], [6.527, 2.506, 9.779], [3.847, 7.892, 8.057], [2.408, 9.672, 11.778], [3.892, 2.138, 6.034], [4.679, 3.568, 8.046], [0.535, 7.675, 8.391], [0.061, 2.708, 6.582], [7.706, 3.226, 12.01], [7.195, 4.681, 6.084], [7.486, 8.92, 6.671], [1.434, 8.998, 8.635], [0.747, 5.16, 5.572], [8.535, 7.899, 13.914], [3.81, 9.864, 6.211], [0.212, 7.02, 9.841], [7.328, 0.49, 11.32], [8.559, 5.798, 12.258], [2.76, 2.089, 12.56], [7.202, 4.192, 7.622], [10.064, 4.243, 6.233], [0.114, 7.268, 12.425], [3.738, 5.721, 11.389], [5.148, 2.332, 8.974], [7.341, 6.294, 6.023], [0.371, 0.977, 8.838], [4.024, 2.64, 11.727], [2.099, 0.255, 10.581], [2.702, 7.331, 5.699], [9.688, 4.899, 7.684], [8.979, 2.593, 8.658], [5.714, 4.137, 5.606], [2.106, 5.741, 11.363], [4.184, 4.26, 11.913], [8.415, 4.766, 9.997], [9.943, 1.676, 7.706], [4.359, 6.918, 12.325], [5.21, 1.019, 7.987], [3.973, 9.677, 12.175], [9.856, 0.917, 23.586], [6.339, 9.6, 15.549], [7.876, 1.554, 18.016], [1.107, 3.31, 21.57], [2.859, 4.727, 22.052], [1.107, 2.065, 23.158], [8.113, 7.309, 23.161], [6.34, 5.46, 17.623], [6.359, 4.728, 22.051], [8.053, 3.05, 19.37], [4.338, 4.228, 17.725], [8.288, 8.377, 19.49], [4.635, 9.437, 17.868], [1.124, 3.335, 19.441], [8.138, 9.494, 17.849], [8.118, 8.559, 21.579], [8.186, 4.348, 17.771], [1.108, 5.838, 21.771], [9.86, 9.974, 22.064], [1.11, 8.559, 21.578], [9.643, 5.78, 18.106], [10.165, 7.378, 19.286], [9.863, 8.606, 23.541], [2.858, 8.608, 23.534], [8.108, 2.062, 23.156], [2.856, 3.36, 23.527], [1.093, 10.127, 17.893], [4.736, 8.466, 16.109], [9.857, 3.358, 23.532], [4.608, 0.589, 21.768], [9.813, 9.834, 19.933], [10.125, 2.058, 19.077], [6.352, 9.332, 19.889], [2.535, 7.377, 19.232], [4.42, 8.338, 19.549], [3.004, 5.787, 18.081], [4.61, 5.842, 21.763], [9.623, 9.993, 15.715], [6.356, 3.359, 23.522], [2.938, 4.509, 19.941], [2.856, 9.976, 22.061], [4.662, 2.737, 16.037], [2.863, 6.165, 23.58], [6.316, 4.33, 19.663], [8.11, 0.586, 21.772], [9.783, 4.476, 19.928], [2.7, 2.064, 19.044], [2.73, 2.013, 16.084], [2.858, 0.919, 23.583], [3.28, 6.959, 16.459], [1.106, 0.587, 21.773], [4.606, 3.315, 21.568], [6.358, 9.976, 22.06], [6.214, 1.782, 19.834], [6.36, 6.165, 23.579], [4.906, 6.593, 18.722], [8.114, 3.31, 21.57], [8.111, 5.838, 21.768], [9.645, 0.533, 17.708], [4.583, 2.988, 19.434], [4.607, 2.065, 23.152], [4.611, 7.312, 23.158], [9.859, 6.164, 23.584], [9.86, 4.725, 22.056], [4.841, 1.393, 14.608], [1.11, 7.31, 23.163], [4.909, 1.606, 17.633], [6.361, 8.607, 23.532], [2.922, 9.77, 19.959], [4.609, 8.564, 21.576], [6.356, 0.919, 23.581], [1.105, 8.838, 19.467], [1.106, 4.872, 18.004], [9.796, 1.889, 16.262], [7.601, 3.094, 14.952], [6.134, 8.846, 12.966], [8.185, 8.317, 15.759], [6.349, 0.152, 13.839], [9.59, 6.97, 16.53], [6.381, 0.337, 18.388], [0.52, 1.671, 12.005], [6.082, 4.185, 15.97], [2.938, 0.536, 17.494], [3.225, 9.832, 15.677], [6.315, 7.1, 16.402], [2.671, 0.848, 14.341], [0.325, 1.46, 13.978], [8.152, 1.085, 14.186], [1.132, 7.798, 16.081], [7.758, 6.649, 18.709]]}, "structure_after_r2SCAN": {"cell_angstrom": [10.5, 10.5, 29.0], "elements": "O O O Si O O Si O O Si Si Si O O Si Si O Si O Si O Si Si Si O O Si O Si O O O Si Si O O Si O O Si O O Si O O O O O O O O O O Si O Si Si O O Si O O O O O O O O Si O O O O O O O Hf Hf Hf Hf Hf Hf O Hf O Hf O O O O Hf O Hf O O O Hf O O Hf O O O O O O Hf Hf O O O O Hf Hf O O O O O O O O O O Hf O O O O O Hf Hf Hf Hf O Hf O Hf O O O O O Hf O O Ag O Sc Sc O Sc Sc O Sc O O Sc O O Ag O", "tags": "100100001000001110111101111100100010100001000010111100110001100001110101211222212111111212221122221122111111212121212111212221212211222212121221111111111111111111", "positions_angstrom": [[1.478, 10.159, 13.01], [1.394, 6.51, 7.671], [8.62, 4.161, 5.414], [1.057, 6.996, 11.205], [8.257, 10.079, 8.953], [5.277, 7.773, 5.885], [3.845, 8.242, 6.453], [9.301, 0.424, 6.852], [5.207, 8.372, 10.358], [4.896, 7.31, 9.164], [1.675, 0.043, 9.039], [8.517, 4.153, 8.542], [9.757, 8.275, 7.585], [2.667, 0.768, 8.002], [8.478, 10.016, 10.627], [6.814, 2.04, 11.301], [5.406, 1.934, 12.174], [6.628, 7.547, 6.739], [4.304, 5.982, 9.878], [9.295, 1.044, 14.78], [3.966, 2.279, 10.115], [8.892, 7.384, 12.43], [4.367, 3.67, 6.456], [4.949, 8.408, 11.967], [9.788, 0.283, 11.131], [10.145, 3.559, 11.63], [8.755, 4.358, 11.504], [2.084, 8.235, 11.156], [2.022, 5.938, 6.288], [6.277, 7.185, 8.306], [8.452, 8.474, 11.232], [3.202, 4.806, 6.322], [3.911, 0.792, 6.992], [8.727, 9.536, 7.503], [6.512, 2.519, 9.786], [3.847, 7.892, 8.057], [2.334, 9.677, 11.786], [3.892, 2.138, 6.034], [4.679, 3.568, 8.046], [0.535, 7.675, 8.391], [0.061, 2.708, 6.582], [7.643, 3.229, 11.999], [7.195, 4.681, 6.084], [7.486, 8.92, 6.671], [1.434, 8.998, 8.635], [0.747, 5.16, 5.572], [8.416, 7.895, 13.857], [3.81, 9.864, 6.211], [0.195, 7.011, 9.833], [7.261, 0.477, 11.277], [8.465, 5.79, 12.248], [2.639, 2.138, 12.476], [7.202, 4.192, 7.622], [10.064, 4.243, 6.233], [0.038, 7.227, 12.421], [3.713, 5.726, 11.383], [5.148, 2.332, 8.974], [7.341, 6.294, 6.023], [0.371, 0.977, 8.838], [3.957, 2.648, 11.698], [2.094, 0.247, 10.573], [2.702, 7.331, 5.699], [9.688, 4.899, 7.684], [8.979, 2.593, 8.658], [5.714, 4.137, 5.606], [2.08, 5.741, 11.375], [4.164, 4.26, 11.905], [8.356, 4.783, 9.981], [9.943, 1.676, 7.706], [4.323, 6.92, 12.336], [5.21, 1.019, 7.987], [3.891, 9.658, 12.233], [9.411, 1.033, 23.437], [5.936, 9.772, 15.486], [7.467, 1.676, 17.859], [0.662, 3.427, 21.422], [2.414, 4.844, 21.903], [0.662, 2.181, 23.009], [7.667, 7.426, 23.012], [5.917, 5.602, 17.504], [5.914, 4.845, 21.902], [7.632, 3.168, 19.22], [3.903, 4.368, 17.589], [7.854, 8.503, 19.34], [4.225, 9.575, 17.75], [0.699, 3.467, 19.293], [7.72, 9.604, 17.698], [7.673, 8.675, 21.43], [7.763, 4.472, 17.643], [0.663, 5.954, 21.622], [9.414, 10.09, 21.915], [0.665, 8.676, 21.429], [9.223, 5.901, 17.987], [9.728, 7.508, 19.159], [9.418, 8.722, 23.392], [2.413, 8.724, 23.385], [7.663, 2.179, 23.007], [2.411, 3.476, 23.378], [0.676, 10.26, 17.762], [4.357, 8.611, 15.992], [9.412, 3.475, 23.383], [4.162, 0.706, 21.619], [9.37, 9.965, 19.787], [9.694, 2.194, 18.928], [5.919, 9.468, 19.751], [2.09, 7.525, 19.041], [3.977, 8.468, 19.405], [2.564, 5.925, 17.914], [4.165, 5.958, 21.614], [9.239, 10.096, 15.594], [5.911, 3.475, 23.373], [2.494, 4.652, 19.797], [2.411, 10.092, 21.912], [4.262, 2.886, 15.925], [2.418, 6.281, 23.431], [5.876, 4.47, 19.525], [7.665, 0.702, 21.623], [9.353, 4.603, 19.796], [2.273, 2.2, 18.93], [2.338, 2.161, 15.991], [2.413, 1.036, 23.434], [2.88, 7.072, 16.294], [0.661, 0.704, 21.624], [4.16, 3.432, 21.419], [5.912, 10.093, 21.911], [5.803, 1.919, 19.687], [5.915, 6.282, 23.43], [4.462, 6.73, 18.58], [7.669, 3.426, 21.421], [7.666, 5.955, 21.619], [9.23, 0.649, 17.553], [4.16, 3.122, 19.293], [4.161, 2.182, 23.003], [4.166, 7.428, 23.009], [9.414, 6.28, 23.435], [9.414, 4.842, 21.907], [4.476, 1.522, 14.537], [0.665, 7.427, 23.014], [4.488, 1.75, 17.524], [5.916, 8.724, 23.383], [2.482, 9.897, 19.817], [4.164, 8.68, 21.427], [5.91, 1.035, 23.432], [0.665, 8.969, 19.32], [0.674, 4.996, 17.856], [9.436, 2.0, 16.105], [7.249, 3.15, 14.981], [6.077, 8.903, 12.958], [7.794, 8.42, 15.615], [6.008, 0.288, 13.736], [9.167, 7.103, 16.446], [5.965, 0.459, 18.224], [0.41, 1.695, 11.897], [5.695, 4.316, 15.87], [2.536, 0.666, 17.393], [2.86, 9.973, 15.597], [5.928, 7.242, 16.273], [2.366, 0.975, 14.281], [0.048, 1.484, 13.858], [7.819, 1.191, 14.069], [0.714, 7.808, 15.812], [7.327, 6.766, 18.596]]}, "run_times": ["melt and quench of 2 cells with the learned potential PET-MAD, 64 runs (162 atoms): 1,986 to 4,595 s each on 4 vCPUs (AMD EPYC, Intel Xeon).", "r²SCAN relaxation, 125 runs (162 atoms): 136 to 668 s each on 16 vCPUs (AMD EPYC, Intel Xeon).", "HSE06 single point, 4 runs (162 atoms): 524 to 683 s each on 16 vCPUs (AMD EPYC)."]}